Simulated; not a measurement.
{"formula": "RhZn2Al6", "space_group": "P-62m", "property": "Bader charges", "method": {"name": "r²SCAN, with Bader's analysis of the density", "program": "our DFT code", "known_error": "In our tests on over 100 crystals, our DFT code's and VASP's mean charges of an element differed by 0.01 e in the median, and by about 0.3 e at most, in perchlorates, where our DFT code's match a calculation with all the electrons."}, "notes": ["Sites are numbered by element in the order of the structure's list, and are given only where an element's atoms differ by 0.05 e or more.", "A Bader charge is not an oxidation state: in a salt it's usually smaller, and in an alloy it also counts how the atoms share the space.", "Our own script averages the atoms' charges, and gives any maximum of the density on a bond between two like atoms of a non-metal or metalloid to those atoms.", "Electrons between the atoms, as in an electride, count as an atom's unless the density has a maximum there."], "structure": {"cell": {"a": 7.111, "c": 3.137}, "sites": [["Rh", "1a", 0, 0, 0], ["Zn", "2d", "1/3", "2/3", 0.5], ["Al", "3f", 0.3695, 0, 0], ["Al", "3g", 0.7185, 0, 0.5]], "relaxed_in": "r²SCAN", "starting_structure": "a calculated one from the Alexandria database"}, "values": {"mean_charges_e": {"Rh": -3.82, "Zn": -1.67, "Al": 1.19}, "charges_of_unlike_sites_e": {"Al1": 0.99, "Al2": 1.4}, "mean_basin_volumes_Å3": {"Rh": 30.5, "Zn": 22.1, "Al": 10.4}}, "ground_state": {"method": "r²SCAN", "program": "our DFT code", "energy_above_hull_meV_per_atom": 71, "magnetic_order": "none"}, "run_times": {"this_property": ["Our DFT code, r²SCAN single point with Bader charges (9 atoms, 784 k-points): 51 s on 4 vCPUs (Intel Xeon)."]}}